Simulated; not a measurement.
{"formula": "NaBiO3", "space_group": "R-3", "property": "the gap and the moments in a hybrid functional", "method": {"name": "a hybrid functional, starting from the crystal as relaxed in r²SCAN", "program": "dft", "settings": {"hybrid": "r2SCAN0"}, "run_in": "r²SCAN0", "as_run": ["The DFT code calculated the crystal as relaxed in r²SCAN, with no atom moved, in r²SCAN0, which has 25% exact exchange at every range, with the rest of exchange and correlation from r²SCAN."], "in_general": "Bands and any moments are made self-consistent in the hybrid from the ground state's magnetic order, with atoms held and without spin–orbit coupling. The less a crystal screens, the more exact exchange it needs. In our tests against 125 nonmagnetic solids' measured gaps, HSE06 was mostly nearer where PBE0 gave under 5 eV, which averaged 0.5 too wide. PBE0 was nearer above. Beyond 6.5 eV both fell short. The DFT code gives the levels and the moments, and our own scripts find the band edges among them."}, "notes": ["The DFT code calculated the crystal as relaxed in r²SCAN, with no atom moved, in r²SCAN0, which has 25% exact exchange at every range, with the rest of exchange and correlation from r²SCAN."], "values": {"band_gap_by_r²SCAN0_in_eV": 3.59}, "structure": {"cell": {"a": 5.586, "c": 15.893}, "sites": [["Na", "6c", 0, 0, 0.1388], ["Bi", "6c", 0, 0, 0.3433], ["O", "18f", 0.0169, 0.3869, 0.9254]], "relaxed_in": "r²SCAN", "starting_structure": "a measured one from the Crystallography Open Database"}, "notes_on_the_results": {"notes": ["Band gap (r²SCAN0): 3.59 eV, indirect, from a point near k = (0.25, 0.25, 0) to Γ. The least direct gap is 3.66 eV, at Γ. r²SCAN's own gap is 1.72 eV, from a point near k = (0.55, −0.37, 0.37) to Γ, and its least direct gap is 1.85 eV. Here k is in the reciprocal axes of the conventional cell."]}, "run_times": {"this_calculation": ["r²SCAN0 single point with band energies (10 atoms, 4×4×4 k-mesh, bands at 2 k-points): 12 s on 16 vCPUs (AMD EPYC)."]}}